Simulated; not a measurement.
{"material": "amorphous Hf₆₇Ti₂₃Nb₁₀ oxide", "family": "amorphous high-κ oxides", "design": {"base": "Hf", "second": "Ti", "second_percent": 23, "third": "Nb", "third_percent": 10, "fourth": null, "fourth_percent": 0, "nitrogen": 0}, "nominal_atomic_percent": {"Hf": 21.97, "Nb": 3.28, "O": 67.21, "Ti": 7.54}, "method": "One cell of this glass, which learned potentials quenched from the melt and DFT then relaxed. One cell's values scatter about the glass's. Springs kept the hot anions from pairing. So fast a quench leaves more disorder than a real glass has, and the composition may really crystallise or unmix. VASP then calculated the cells in r²SCAN+rVV10 at one k-point, without spin. A cell counts as relaxed if no force is over 0.15 eV/Å. A learned potential proposes how the ions follow a strain or a field, and directions in which it slides are pinned. That can leave one cell's modulus a fifth too high. The moduli are Voigt's averages, an upper bound. Neighbours are counted within 1.32 times the cation's usual distance to its three nearest anions, and their means are over the cations. The mean bond length averages each kind of bond's median. The formation energy is from the elements' crystals and molecules, whose runs had their own cutoff and k-meshes, with no correction. The electrons' responses are plain r²SCAN's. The spectrum is of independent electrons on a finer mesh, with the empty bands raised by HSE06's shift. Tauc's line is fitted where α is 30,000 to 200,000 per cm, and no gap is given where it ends well below the cells' lowest transitions. The index is at 633 nm, from ε∞ in a finite field, with that spectrum's dispersion.", "check_against_measurements": {"summary": "Against measurements on dense films and bulk glasses of oxides and oxynitrides, this method's mean error, and its root-mean-square error in a change, were: density 1% low and 5% (45 cases); Young's modulus 18% low and 21% (29 cases); index 1% high and 3% (34 cases); dielectric constant κ 3% low and 37% (76 cases); Tauc gap 13% low and 23% (31 cases, and 1 with no value). Over amorphous materials of all sorts, they were 1% high and 2% for 50 bond lengths, and 1% high and 13% for 53 coordination numbers. No formation energy or thermal conductivity was compared.", "properties": {"density": {"bar": "met", "least_change_taken_as_resolved": "12%"}, "Young's modulus": {"bar": "missed, with an error in a change of 21% (23% among films), against a bar of 11% and 64% for predicting no change", "least_change_taken_as_resolved": "26%"}, "refractive index": {"bar": "missed, with an error in a change of 4.1% among films, against a bar of 3.5% and 19% for predicting no change", "least_change_taken_as_resolved": "7%"}, "dielectric constant κ": {"bar": "missed, with an error in a change of 37% (45% among films), against a bar of 15% and 90% for predicting no change", "least_change_taken_as_resolved": "57%"}, "Tauc gap": {"bar": "missed, with an error in a change of 23%, against a bar of 9% and 39% for predicting no change", "least_change_taken_as_resolved": "26%"}, "mean bond length": {"bar": "missed, with an error in a change of 2.7% among films, against a bar of 2% and 22% for predicting no change", "least_change_taken_as_resolved": "4%"}, "mean coordination number": {"bar": "missed, with an error in a change of 13% (15% among films), against a bar of 10% and 69% for predicting no change", "least_change_taken_as_resolved": "17%"}}}, "atoms_in_the_cell": {"Hf": 22, "Nb": 2, "O": 65, "Ti": 8}, "density_g_per_cm3": 7.619, "youngs_modulus_gpa": 126.84, "mean_coordination": 5.938, "mean_bond_length_angstrom": 2.055, "formation_energy_ev_per_atom": -3.546, "bulk_modulus_gpa": 107.812, "shear_modulus_gpa": 48.638, "failures": [], "structure_from_the_learned_potential": {"cubic_cell_side_angstrom": 10.672, "positions_angstrom": {"Hf": [[6.522, 4.629, 5.901], [8.08, 9.559, 5.239], [7.361, 0.711, 10.595], [9.725, 9.18, 2.261], [7.202, 7.67, 0.74], [9.259, 8.98, 8.428], [2.331, 3.208, 9.32], [7.305, 1.939, 3.816], [8.533, 5.4, 2.716], [2.082, 8.403, 3.381], [1.685, 8.71, 10.614], [0.097, 0.905, 4.298], [10.129, 6.721, 5.562], [0.832, 5.746, 0.85], [3.443, 10.469, 5.959], [4.2, 10.501, 9.206], [0.813, 0.675, 7.816], [4.641, 10.306, 2.199], [3.883, 6.555, 9.153], [9.965, 3.568, 5.971], [5.494, 3.22, 9.09], [8.091, 1.339, 7.318]], "Nb": [[5.67, 8.183, 6.759], [1.58, 1.125, 0.862]], "O": [[6.556, 1.489, 8.677], [1.621, 5.156, 2.599], [3.948, 4.532, 9.544], [0.419, 9.689, 8.907], [7.858, 3.459, 2.472], [5.331, 7.063, 0.0], [1.43, 0.399, 5.768], [10.244, 7.532, 7.388], [6.159, 3.255, 4.575], [7.371, 5.645, 1.025], [5.16, 9.948, 7.414], [9.494, 10.348, 6.641], [1.997, 2.763, 7.395], [3.094, 4.793, 5.7], [6.269, 2.586, 0.359], [7.193, 0.714, 5.617], [5.654, 6.932, 8.163], [8.003, 3.316, 6.651], [9.523, 5.35, 8.898], [5.683, 8.245, 2.273], [7.954, 5.959, 6.765], [6.213, 0.675, 2.734], [0.985, 2.917, 4.821], [8.074, 7.629, 9.538], [1.971, 3.085, 0.88], [8.154, 9.646, 0.9], [2.417, 6.446, 7.719], [3.172, 8.718, 1.629], [5.346, 3.945, 7.279], [3.175, 0.923, 1.857], [0.756, 7.724, 1.838], [9.847, 4.831, 1.286], [7.039, 5.88, 4.095], [2.581, 10.525, 10.447], [8.473, 0.073, 9.019], [3.733, 8.34, 6.295], [1.206, 4.852, 9.651], [8.702, 7.43, 2.102], [5.481, 10.357, 0.176], [2.723, 0.062, 7.824], [8.736, 2.161, 0.21], [0.62, 9.742, 3.576], [3.581, 7.137, 3.916], [4.979, 5.789, 2.469], [3.228, 3.073, 3.708], [0.395, 7.256, 9.94], [5.166, 6.379, 5.707], [9.231, 2.191, 4.612], [4.031, 1.643, 5.798], [9.277, 8.135, 4.473], [3.496, 9.879, 3.961], [10.042, 2.085, 7.38], [7.554, 8.752, 7.094], [1.022, 1.663, 9.663], [0.648, 1.689, 2.558], [0.281, 5.155, 6.723], [9.599, 5.069, 4.486], [3.381, 8.537, 9.361], [2.774, 6.591, 0.306], [6.278, 8.574, 4.886], [8.907, 10.591, 3.571], [1.34, 7.235, 5.013], [3.945, 1.894, 9.405], [0.39, 10.157, 0.956], [7.131, 4.434, 9.435]], "Ti": [[5.577, 6.922, 3.854], [3.04, 6.557, 5.74], [7.917, 5.902, 8.601], [7.747, 3.631, 0.549], [1.774, 3.382, 2.861], [0.538, 6.081, 8.388], [4.244, 7.024, 1.455], [2.824, 2.987, 5.62]]}}, "structure_relaxed_by_dft": {"cubic_cell_side_angstrom": 10.646, "positions_angstrom": {"Hf": [[6.512, 4.601, 5.867], [8.106, 9.543, 5.258], [7.315, 0.689, 10.589], [9.689, 9.135, 2.279], [7.171, 7.647, 0.757], [9.232, 8.936, 8.476], [2.302, 3.209, 9.288], [7.306, 1.904, 3.787], [8.514, 5.363, 2.715], [2.081, 8.399, 3.364], [1.667, 8.71, 10.571], [0.109, 0.935, 4.259], [10.117, 6.717, 5.542], [0.843, 5.748, 0.856], [3.438, 10.437, 5.947], [4.18, 10.474, 9.166], [0.789, 0.648, 7.773], [4.617, 10.284, 2.172], [3.884, 6.547, 9.142], [9.974, 3.561, 5.967], [5.452, 3.203, 9.033], [8.066, 1.344, 7.313]], "Nb": [[5.688, 8.155, 6.744], [1.562, 1.123, 0.846]], "O": [[6.52, 1.463, 8.66], [1.701, 5.166, 2.591], [3.924, 4.522, 9.504], [0.43, 9.653, 8.913], [7.801, 3.448, 2.468], [5.301, 7.052, 0.018], [1.444, 0.408, 5.73], [10.226, 7.552, 7.356], [6.148, 3.201, 4.572], [7.353, 5.612, 1.007], [5.153, 9.923, 7.382], [9.5, 10.33, 6.663], [1.964, 2.764, 7.361], [3.07, 4.793, 5.68], [6.18, 2.56, 0.357], [7.198, 0.706, 5.601], [5.649, 6.904, 8.154], [7.995, 3.329, 6.647], [9.494, 5.336, 8.859], [5.667, 8.22, 2.291], [7.922, 5.983, 6.741], [6.24, 0.667, 2.631], [0.997, 2.911, 4.804], [8.042, 7.581, 9.535], [1.98, 3.087, 0.856], [8.134, 9.593, 0.897], [2.411, 6.448, 7.695], [3.158, 8.711, 1.611], [5.294, 3.936, 7.227], [3.15, 0.938, 1.871], [0.749, 7.699, 1.842], [9.878, 4.801, 1.353], [7.018, 5.833, 4.091], [2.581, 10.513, 10.423], [8.459, 0.069, 9.017], [3.737, 8.32, 6.277], [1.197, 4.866, 9.629], [8.678, 7.383, 2.103], [5.451, 10.285, 0.163], [2.692, 0.033, 7.8], [8.658, 2.146, 0.239], [0.633, 9.745, 3.553], [3.595, 7.132, 3.878], [4.992, 5.743, 2.453], [3.247, 3.055, 3.71], [0.358, 7.252, 9.92], [5.15, 6.366, 5.694], [9.212, 2.212, 4.597], [4.047, 1.638, 5.831], [9.286, 8.135, 4.431], [3.513, 9.855, 3.949], [10.013, 2.086, 7.376], [7.553, 8.753, 7.114], [1.013, 1.644, 9.628], [0.63, 1.735, 2.521], [0.279, 5.173, 6.709], [9.57, 5.061, 4.484], [3.357, 8.517, 9.325], [2.763, 6.58, 0.303], [6.326, 8.523, 4.885], [8.887, 10.586, 3.567], [1.349, 7.238, 4.993], [3.906, 1.886, 9.346], [0.382, 10.132, 0.965], [7.09, 4.392, 9.401]], "Ti": [[5.567, 6.901, 3.847], [3.029, 6.558, 5.738], [7.876, 5.868, 8.576], [7.63, 3.607, 0.56], [1.801, 3.392, 2.839], [0.535, 6.093, 8.367], [4.213, 6.986, 1.479], [2.843, 2.977, 5.615]]}}, "run_times": ["melt and quench on the learned potential PET-MAD-S 1.6 (with VASP's single points, to correct its pressure), 6 runs (97 to 101 atoms): 5,639 to 9,476 s each on 4 vCPUs (AMD EPYC).", "r²SCAN+rVV10 relaxation in VASP, 6 runs (97 to 101 atoms): 445 to 1,941 s each on 16 vCPUs (AMD EPYC, Intel Xeon).", "r²SCAN response to a field in VASP, 4 runs (97 to 101 atoms): 1,677 to 4,551 s each on 16 vCPUs (AMD EPYC).", "r²SCAN response to a field in VASP (again, by damped steps, as the Born charges had missed their sum rule) (101 atoms): 4,746 s on 16 vCPUs (AMD EPYC).", "r²SCAN+rVV10 force constants in VASP, 4 runs (97 to 101 atoms): 799 to 1,204 s each on 16 vCPUs (AMD EPYC, Intel Xeon).", "r²SCAN+rVV10 elastic constants in VASP, 6 runs (97 to 101 atoms): 1,022 to 4,700 s each on 16 vCPUs (AMD EPYC, Intel Xeon).", "HSE06 levels in VASP, 4 runs (97 to 101 atoms): 208 to 401 s each on 16 vCPUs (AMD EPYC, Intel Xeon).", "r²SCAN optical spectrum in VASP, 4 runs (97 to 101 atoms): 762 to 1,279 s each on 16 vCPUs (AMD EPYC)."]}